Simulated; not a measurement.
{"fragment": "AlH", "formula": "AlH", "face": "CoAl(110)", "about": "Part of a network of reactions for the thermal atomic layer deposition of CoAl on itself. The slab was cut from the crystal at rev-vdW-DF2's lattice (a = 2.839 Å), and is 6.2 Å thick, with its lowest 50% of atoms held and Al and Co outermost. It's the face that NiAl and RhAl have lowest in rev-vdW-DF2, and its surface energy is 5% above that of CoAl's own lowest, (210), at the middle of the film's range of chemical potentials. In rev-vdW-DF2's tests of this slab with Cl, CO and an adatom, a finer k-mesh than the energies' moved an energy of adsorption by up to 0.02 eV (0.8%), a wider cell (where the site was the same) by 0.006 eV (0.3%), and more held layers by 0.04 eV (1.9%), where the percentages are of those energies' mean size. The clean slab has no moment in rev-vdW-DF2, but r²SCAN+rVV10 has a magnetic state that is 41 meV an atom lower, which isn't used.", "method": "Plane-wave PAW DFT. rev-vdW-DF2 made the structures and vibrations, from starts that learned potentials proposed, and r²SCAN+rVV10, optB88-vdW and RPBE are single points on those structures. optB88-vdW is close kin to rev-vdW-DF2, so their agreement shows little, and RPBE has no dispersion, so it binds large fragments too weakly. A star marks what is adsorbed. Each fragment is alone in its cell on a clean face, where a film that grows is crowded and rough. Energies are electronic, with no zero-point energy unless they say so. The slab is Al32Co32, with its lowest 32 atoms held, in a cell of 0.91 nm² by 22.5 Å, with a dipole correction. Its k-mesh is 2×2 shifted for structures and 3×3 shifted for energies, which are extrapolated from a Gaussian smearing of 0.2 eV. Each energy had a search for lower electronic states. rev-vdW-DF2's also tested for a magnet, and the other methods have spin only where it found one. Free molecules and solids were relaxed in rev-vdW-DF2 too, in cells and meshes of their own, and each method has one cutoff for them and the slab. Atoms count as bonded within 1.22 times the sum of their covalent radii plus 0.1 Å, and hollows of different stacking aren't told apart. Wavenumbers are with the slab held still, so by the reduced mass the stretch of a bond to one of its atoms is too low, by up to about half where that atom is much the lighter.", "search": "The learned potential PET-MAD relaxed 32 starts, which were made by docking it at random sites. It then tried 16 changes to the lowest. Another learned potential relaxed 48 more starts. DFT relaxed 3 of the proposed structures.", "known_errors": ["Against 9 binding energies of H, O and small molecules on Ru, Rh and Ir, derived from measurements, the mean absolute error was 0.33 eV (29% of the mean size) in rev-vdW-DF2, 0.49 (43%) in r²SCAN+rVV10, 0.33 (29%) in optB88-vdW and 0.29 (25%) in RPBE. In rev-vdW-DF2, all of them were too strong. RPBE's error is mostly that of NH₃ and two alkanes, which it binds too weakly or not at all. In rev-vdW-DF2, 7 differences between them of over 0.2 eV (0.61 on average) were 25% off, and 100% had the right sign. So rev-vdW-DF2 missed our pass mark (0.2 eV and 25%, with differences under 50% off and 85% right in sign). Trends between faces are barely tested. No measured case had a halogen, a precursor or a large ligand, or was on Mo or a compound.", "In all 26 whole reactions that were checked against tabulated enthalpies (of metal halides, carbonyls and RuO₄), all four methods put the way from the gaseous precursor to the film too far uphill, by a mean 1.6 to 1.9 eV a molecule (47% to 57% of the mean size). Their spread doesn't show this error, and how it's shared among the steps is unknown.", "A random 75 early fragments were searched again, about three times as hard and from another seed. In rev-vdW-DF2 that found a state over 0.1 eV lower (3% of a mean formation energy) in 6 of them, by at most 0.8 eV. The larger ones among them had had about 50 to 65 starts on PET-MAD, where later ones have 112."], "first_starts_that_became_something_else_on_PET-MAD": {"Al* + H*": 6}, "formation_energy_eV": {"reaction": "Al(solid) + 0.5 H2(g) → AlH*", "rev-vdW-DF2": -1.05, "r²SCAN+rVV10": -1.13, "optB88-vdW": -1.11, "RPBE": -0.86, "range": "0.27 eV, 26% of their mean size (0.08 eV without RPBE)", "signs": "agree"}, "in_rev-vdW-DF2": {"bonded": "Al to 2 Al and 2 Co", "bonds_to_the_slab_Å": {"Al1–Co(s)": [2.37, 2.37], "Al1–Al(s)": [2.77, 2.77]}, "own_bonds_Å": {"Al1–H2": 1.59}, "bader_charge_e": 0.84, "bader_charges_e": {"Al1": 1.53, "H2": -0.69}, "work_function_eV": {"clean": 5.0, "with_it": 5.05}, "d_band_centre_of_the_bonded_atoms_when_clean_eV": -0.72, "largest_move_of_a_slab_atom_Å": 0.1, "wavenumbers_cm-1": "134 159 312 395 420 1862", "poses_and_their_eV_above_it_on_the_structures_mesh": [["Al to 2 Al and 2 Co", 0.0], ["Al to 2 Al and 2 Co; H to 1 Co", 0.2]], "structure_Å": "Al1 0.00 0.00 1.76; H2 0.00 0.00 3.35; Al(s) 1.69 -1.19 -0.08; Al(s) -1.69 1.20 -0.08; Co(s) -0.81 -1.14 -0.15; Co(s) 0.81 1.14 -0.15"}, "run_times": ["a search for a fragment's poses with the learned potential PET-MAD (66 atoms): 151 s on 16 vCPUs (AMD EPYC).", "relaxations with a learned potential, and not DFT (66 atoms): 7 s on one shared H100.", "rev-vdW-DF2 relaxation of a slab, 4 runs (64 to 66 atoms): 17 to 61 s each on 16 vCPUs (AMD EPYC).", "rev-vdW-DF2 single point on a slab, with a search for lower electronic states, 3 runs (64 to 66 atoms): 11 to 355 s each on 16 vCPUs (AMD EPYC).", "r²SCAN+rVV10 single point on a slab, with a search for lower electronic states, 2 runs (64 to 66 atoms): 62 to 96 s each on 16 vCPUs (AMD EPYC).", "optB88-vdW single point on a slab, with a search for lower electronic states, 2 runs (64 to 66 atoms): 23 to 42 s each on 16 vCPUs (AMD EPYC).", "RPBE single point on a slab, with a search for lower electronic states, 2 runs (64 to 66 atoms): 15 to 25 s each on 16 vCPUs (AMD EPYC).", "rev-vdW-DF2 force constants of an adsorbate by finite differences in the DFT code (66 atoms): 127 s on 16 vCPUs (AMD EPYC)."]}